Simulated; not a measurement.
{"formula": "La2Ir4Ga3Sn", "space_group": "P-4m2", "property": "plasma frequency and Fermi velocity", "method": {"name": "r²SCAN", "program": "The DFT code and BoltzTraP2 26.3.1", "known_error": "In our tests on 28 metals, its plasma frequencies missed the measured ones by 13% in the median and were mostly too high, most of all in the magnets Fe and FeSn, at 1.7 and 2.6 times the measured."}, "notes": ["BoltzTraP2 interpolated the bands from 115 irreducible k-points. The sums over the Fermi surface are at 300 K, without spin–orbit coupling. The plasma frequency is Drude's, unscreened. All electrons are taken to have one mean free path λ, which isn't calculated. Correlations that make electrons heavier are left out."], "values": {"plasma_frequency_eV": 3.73, "rms_fermi_velocity_1e5_m_per_s": 4.54, "resistivity_times_mean_free_path_1e-16_ohm_m2": 17.5, "lowest_plasma_frequency_eV": 2.87, "highest_plasma_frequency_eV": 4.1, "resistivity_times_mean_free_path_along_best_axis_1e-16_ohm_m2": 14.5, "resistivity_times_mean_free_path_along_worst_axis_1e-16_ohm_m2": 29.2}, "structure": {"cell": {"a": 4.365, "c": 10.327}, "sites": [["La", "2g", 0, 0.5, 0.2335], ["Ir", "1a", 0, 0, 0], ["Ir", "1b", 0.5, 0.5, 0], ["Ir", "2g", 0, 0.5, 0.6387], ["Ga", "1c", 0.5, 0.5, 0.5], ["Ga", "2g", 0, 0.5, 0.8798], ["Sn", "1d", 0, 0, 0.5]], "relaxed_in": "r²SCAN", "starting_structure": "a calculated one from the Alexandria database"}, "ground_state": {"method": "r²SCAN", "program": "dft", "energy_above_hull_meV_per_atom": 14, "magnetic_order": "none"}, "notes_on_the_results": {"notes": ["The plasma frequency is 4.10 eV in the ab plane and 2.87 along c, with a root mean square of 3.73. On their own k-mesh, these sums have 0.51 states per eV and atom at the Fermi level.", "The resistivity times λ is 14.5 × 10⁻¹⁶ Ω m² in the ab plane and 29.2 along c, with a harmonic mean of 17.5."]}, "run_times": {"this_property": ["r²SCAN single point with band energies (10 atoms, 256 k-points, bands at 50 k-points): 28 s on 4 vCPUs (AMD EPYC).", "r²SCAN single point with band energies, 2 runs (10 atoms, 256 k-points): 19 s (bands at 115 k-points) and 30 s (bands at 320 k-points) on 16 vCPUs (AMD EPYC).", "BoltzTraP2, band interpolation and Boltzmann transport, 2 runs (10 atoms, 9 bands): 3 s (50 irreducible k-points) and 4 s (115 irreducible k-points) on 4 vCPUs (AMD EPYC).", "Together these used 15 vCPU-minutes."]}}